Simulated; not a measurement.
{"formula": "CaPdSb2", "space_group": "Cmcm", "property": "optical response and colour of a metal", "method": {"name": "r²SCAN+rVV10", "program": "dft", "known_error": "In our tests on 21 metals, its reflectance near 633 nm missed the measured one by 4 percentage points in the median, but by 19 to 28 in copper, TiN and AuAl₂, and in an earlier test by 38 in VN."}, "notes": ["The spectrum is that of independent particles, without local fields or spin–orbit coupling. The free electrons' damping isn't calculated, but taken as 0.1 eV. The transitions between bands are smeared by 0.1 eV, and their lifetimes, which would smooth peaks and dips, are left out.", "A reflectance is a flat surface's at normal incidence, and the colour is that of its mirror reflection in daylight. They and ε are means over polarisations. The film is free-standing and has that mean ε, and the sunlight is AM1.5G. The sphere is far smaller than the wavelength, and a value for a range is a mean over photon energy.", "The lowest plasmon is taken as the first energy at which ε₁ rises through zero with an ε₂ under 2, or under 5 if that zero is sharp. The strongest peak of energy loss can lie far higher. Over 8 eV ε₁ often grazes zero, so the plasmon can be many eV wide, and another zero could have counted. Its energy hasn't been tested against measurement."], "caution": "The crystal's structure or ground state is in some doubt; see the notes after the results.", "values": {"unscreened_plasma_energy_of_free_electrons_eV": 4.85, "least_unscreened_plasma_energy_over_polarisations_eV": 2.59, "polarisation_of_plasmon_and_onset": "along c", "lowest_plasmon_eV": 14.02, "interband_onset_eV": null, "reflectance_percent": {"450 nm": 42, "550 nm": 47, "633 nm": 52, "650 nm": 52}, "permittivity_at_633_nm": {"ε1": -0.95, "ε2": 12}, "interband_ε2": {"0.5 eV": 61, "0.75 eV": 25, "1 eV": 16, "1.25 eV": 15, "1.5 eV": 12, "2 eV": 11, "3 eV": 9.4, "5 eV": 8.0}, "plasmonic_quality_−ε1/ε2_at_633_nm": 0.08, "colour_CIELAB": {"L*": 74, "a*": 1, "b*": 6, "C*": 6}, "sunlight_absorbed_by_an_opaque_piece_percent": 43, "daylight_through_a_10_nm_film_percent": 38, "width_of_hyperbolic_range_eV": 0.0, "absorption_of_a_small_sphere_in_water_um2_per_um3": {"400 to 700 nm": 19, "700 to 1350 nm": 7.7}, "mean_interband_ε2_from_800_to_2500_nm": 22}, "structure": {"cell": {"a": 4.337, "b": 18.544, "c": 4.992}, "sites": [["Ca", "4c", 0, 0.1035, 0.25], ["Pd", "4c", 0, 0.3236, 0.25], ["Sb", "4c", 0, 0.4631, 0.25], ["Sb", "4c", 0, 0.7399, 0.25]], "relaxed_in": "r²SCAN+rVV10", "starting_structure": "a guess, made by putting other elements into another crystal's structure, and relaxing or resizing it with learned potentials"}, "ground_state": {"method": "r²SCAN+rVV10", "program": "dft", "energy_above_hull_meV_per_atom": 98, "magnetic_order": "none"}, "notes_on_the_results": {"notes": ["The free electrons' plasma energy is 4.85 eV (4.5 along a, 2.6 along b and 6.6 along c). The plasmon is given for light polarised along c, where the crystal conducts best. With the transitions between bands, the lowest plasmon lies at 14.02 eV, where that polarisation's ε₁ rises through zero and ε₂, with the free electrons' part, is 0.66.", "For light polarised along c, the ε₂ of the transitions between bands is already over 1 at 0.3 eV, the lowest energy that is looked at, so no onset is given. A clear window, in which it stays under 1 just above the plasmon, is looked for only where the plasmon lies under 5 eV.", "At 633 nm, by axis, ε is 0.64 + 6.9i along a, 9.5 + 18i along b and −13 + 10i along c. Depending on the polarisation, it reflects 34% along a, 47% along b and 74% along c, a contrast of 40 points.", "The absorption of a small sphere of it in water has no strong, clear peak between 0.5 and 5 eV, but rises to 59 μm² per μm³ by 5 eV. The sphere's plasmon needs ε₁ near −3.5 and a small ε₂.", "From 0.79 eV to 5.34 eV, ε₁ is negative for one polarisation and positive for another. But to count as hyperbolic it has to be larger in size than ε₂ in both, and no such range is 0.05 eV wide. Within that stretch it comes nearest at 1.20 eV, where ε is −11 + 8.3i along a, 12 + 13i along b and −39 + 28i along c.", "The remaining notes are on the crystal's structure and ground state.", "Another structure of this formula, one from Alexandria in space group P4/nmm, lies 58 meV per atom below the crystal."]}, "run_times": {"this_property": ["r²SCAN+rVV10 single point with independent-particle optics (8 atoms, 320 k-points, 160-point k-mesh for the optics, 137 bands, k·p interpolation between the k-points): 3.0 min on 4 vCPUs (Intel Xeon)."]}}